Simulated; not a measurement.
{"formula": "W3BC", "space_group": "Cmcm", "property": "plasma frequency and Fermi velocity", "method": {"name": "r²SCAN", "program": "The DFT code and BoltzTraP2 26.3.1", "known_error": "In our tests on 28 metals, its plasma frequencies missed the measured ones by 13% in the median and were mostly too high, most of all in the magnets Fe and FeSn, at 1.7 and 2.6 times the measured."}, "notes": ["BoltzTraP2 interpolated the bands from 770 irreducible k-points. The sums over the Fermi surface are at 300 K, without spin–orbit coupling. The plasma frequency is Drude's, unscreened. All electrons are taken to have one mean free path λ, which isn't calculated. Correlations that make electrons heavier are left out."], "values": {"plasma_frequency_eV": 4.93, "rms_fermi_velocity_1e5_m_per_s": 5.37, "resistivity_times_mean_free_path_1e-16_ohm_m2": 11.4, "lowest_plasma_frequency_eV": 4.09, "highest_plasma_frequency_eV": 6.18, "resistivity_times_mean_free_path_along_best_axis_1e-16_ohm_m2": 7.17, "resistivity_times_mean_free_path_along_worst_axis_1e-16_ohm_m2": 17.3}, "structure": {"cell": {"a": 3.09, "b": 9.972, "c": 7.555}, "sites": [["W", "4c", 0, 0.0893, 0.25], ["W", "8f", 0, 0.357, 0.0651], ["B", "4c", 0, 0.7469, 0.25], ["C", "4a", 0, 0, 0]], "relaxed_in": "r²SCAN", "starting_structure": "a calculated one from the Open Quantum Materials Database"}, "ground_state": {"method": "r²SCAN", "program": "dft", "energy_above_hull_meV_per_atom": 83, "magnetic_order": "none"}, "notes_on_the_results": {"notes": ["The plasma frequency is 6.18 eV along c, 4.23 along a and 4.09 along b, with a root mean square of 4.93. On their own k-mesh, these sums have 0.37 states per eV and atom at the Fermi level.", "The resistivity times λ is 7.17 × 10⁻¹⁶ Ω m² along c, 15.0 along a and 17.3 along b, with a harmonic mean of 11.4."]}, "run_times": {"this_property": ["r²SCAN single point with band energies, 5 runs (10 atoms, 432 k-points): from 9 s (bands at 120 k-points) to 22 s (bands at 770 k-points) on 16 vCPUs (Intel Xeon), summing to 66 s.", "BoltzTraP2, band interpolation and Boltzmann transport, 3 runs (10 atoms, 6 bands): from 6 s (120 irreducible k-points) to 8 s (770 irreducible k-points) on 4 vCPUs (Intel Xeon), summing to 21 s.", "Together these used 19 vCPU-minutes."]}}